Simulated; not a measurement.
{"formula": "MgCu5", "space_group": "P-62m", "property": "plasma frequency and Fermi velocity", "method": {"name": "r²SCAN", "program": "The DFT code and BoltzTraP2 26.3.1", "known_error": "In our tests on 28 metals, its plasma frequencies missed the measured ones by 13% in the median and were mostly too high, most of all in the magnets Fe and FeSn, at 1.7 and 2.6 times the measured."}, "notes": ["BoltzTraP2 interpolated the bands from 528 irreducible k-points. The sums over the Fermi surface are at 300 K, without spin–orbit coupling. The plasma frequency is Drude's, unscreened. All electrons are taken to have one mean free path λ, which isn't calculated. Correlations that make electrons heavier are left out."], "structure": {"cell": {"a": 4.537, "c": 4.199}, "sites": [["Mg", "1a", 0, 0, 0], ["Cu", "2c", "1/3", "2/3", 0], ["Cu", "3g", 0.3607, 0, 0.5]], "relaxed_in": "r²SCAN", "starting_structure": "a calculated one from the Alexandria database"}, "values": {"plasma_frequency_eV": 8.06, "rms_fermi_velocity_1e5_m_per_s": 10.5, "resistivity_times_mean_free_path_1e-16_ohm_m2": 8.09, "lowest_plasma_frequency_eV": 7.56, "highest_plasma_frequency_eV": 8.98, "resistivity_times_mean_free_path_along_best_axis_1e-16_ohm_m2": 6.77, "resistivity_times_mean_free_path_along_worst_axis_1e-16_ohm_m2": 8.97}, "ground_state": {"method": "r²SCAN", "program": "dft", "energy_above_hull_meV_per_atom": 52, "magnetic_order": "none"}, "notes_on_the_results": {"notes": ["The plasma frequency is 7.56 eV in the ab plane and 8.98 along c, with a root mean square of 8.06. On their own k-mesh, these sums have 0.28 states per eV and atom at the Fermi level.", "The resistivity times λ is 8.97 × 10⁻¹⁶ Ω m² in the ab plane and 6.77 along c, with a harmonic mean of 8.09."]}, "run_times": {"this_property": ["r²SCAN single point with band energies, 4 runs (6 atoms, 810 k-points): from 15 s (bands at 84 k-points) to 29 s (bands at 320 k-points) on 4 vCPUs, summing to 90 s.", "r²SCAN single point with band energies (6 atoms, 810 k-points, bands at 528 k-points): 12 s on 16 vCPUs (AMD EPYC).", "BoltzTraP2, band interpolation and Boltzmann transport, 3 runs (6 atoms, 5 bands): from 10 s (243 irreducible k-points) to 13 s (528 irreducible k-points) on 4 vCPUs (Intel Xeon), summing to 34 s.", "Together these used 11 vCPU-minutes."]}}